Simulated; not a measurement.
{"formula": "Rb2SnBr6", "space_group": "Fm-3m", "property": "an insulator's quasiparticle gap, as photoemission measures it", "method": {"name": "G₀W₀, starting from the crystal as relaxed in r²SCAN+rVV10", "program": "dft", "settings": {"start": "r²SCAN"}, "as_run": ["G₀W₀ from r²SCAN, by the DFT code, on the structure that r²SCAN+rVV10 relaxed in the DFT code, with the screening's full dependence on frequency and without spin–orbit coupling or phonons."], "by_quantity": ["band gap, least direct gap: G₀W₀ from r²SCAN"], "in_general": "One step of many-body perturbation theory corrects a starting functional's band edges for screened exchange and correlation. Excitons, phonons and spin–orbit coupling, which usually lower absorption edges, are left out. Started from r²SCAN it averaged 0.1 eV above 24 simple solids' measured gaps, and started from HSE06 0.3, scattering by 0.2. From r²SCAN, shallow filled d levels left gaps too narrow, by 1.4 eV in CuCl and 0.5 in ZnO, probably partly because our basis is incomplete. The DFT code calculates the quasiparticle levels. Our own scripts extrapolate them in plane waves and k-points, interpolate the corrections onto the crystal's denser bands, and for heavy atoms may estimate spin–orbit coupling from its effect in r²SCAN."}, "notes": ["G₀W₀ from r²SCAN, by the DFT code, on the structure that r²SCAN+rVV10 relaxed in the DFT code, with the screening's full dependence on frequency and without spin–orbit coupling or phonons."], "caution": "Some of these results are doubtful; see the notes after them.", "structure": {"cell": {"a": 10.588}, "sites": [["Rb", "8c", 0.25, 0.25, 0.25], ["Sn", "4a", 0, 0, 0], ["Br", "24e", 0.2468, 0, 0]], "relaxed_in": "r²SCAN+rVV10", "starting_structure": "a calculated one from the Materials Project"}, "values": {"band_gap_by_G₀W₀_from_r²SCAN_in_eV": 3.51, "least_direct_gap_by_G₀W₀_from_r²SCAN_in_eV": 3.51, "excess_of_the_least_direct_gap_over_the_band_gap_by_G₀W₀_from_r²SCAN_in_eV": 0}, "notes_on_the_results": {"notes": ["Band gap by G₀W₀: 3.51 eV, direct, at Γ. Other k-points, in another valley or along a flat band, lie so near an edge in energy that whether the gap is direct is too close to tell. Taken at face value, the valence band is about as high at a point near k = (0.67, 0, 0) as at Γ. Here k is in the reciprocal axes of the conventional cell.", "In r²SCAN without rVV10, G₀W₀'s two edge states lie 1.58 eV apart. With bare exact exchange in place of r²SCAN's exchange and correlation they would lie 8.4 eV apart, so screening takes back 4.9 eV. The quasiparticles' weights Z are 0.78 at the top and 0.81 at the bottom.", "Convergence: 16 k-points, with the screening and the empty bands cut off at 100 eV, give an unconverged 3.33 eV. Extrapolating the mesh, from 8 and 16 points, changes that by +0.07 eV. Extrapolating the basis, by runs with harder PAW files and cutoffs of up to 260 eV on a coarser mesh, and by a remainder that is fitted to higher cutoffs in small cells, changes it by +0.11 eV. The numerical error is about ±0.08 eV, mostly from the k-mesh.", "G₀W₀ more than doubles r²SCAN's gap, so it depends more than usual on that start. In our tests on 14 such crystals, a start from HSE06 gave 0.1 to 1.3 eV more, with a median of 0.45. Spin–orbit coupling narrows r²SCAN's gap by 0.09 eV, and with its effect on each edge G₀W₀ would give about 3.42 eV."], "on_the_method": {"caveats": ["The numerical error is about ±0.08 eV, mostly from the k-mesh.", "G₀W₀ more than doubles r²SCAN's gap, so it depends more than usual on that start. In our tests on 14 such crystals, a start from HSE06 gave 0.1 to 1.3 eV more, with a median of 0.45."], "uncertainty_of_the_calculation": {"band gap": "0.08 eV"}}}, "run_times": {"this_calculation": ["G₀W₀@r²SCAN quasiparticle energies with their ground state, 5 runs (9 atoms): from 8 s (4 k-points, 711 bands, 100 eV screening cutoff) to 38 s (4 k-points, 1,499 bands, 165 eV screening cutoff) on 4 vCPUs (AMD EPYC), summing to 82 s.", "G₀W₀@r²SCAN quasiparticle energies with their ground state (9 atoms, 4 k-points, 2,896 bands, 260 eV screening cutoff): 2.2 min on 16 vCPUs (Intel Xeon).", "r²SCAN+rVV10 single point with band energies (9 atoms, 3×3×3 k-mesh, bands at 1 k-point): 4 s on 4 vCPUs (AMD EPYC).", "r²SCAN single point, 2 runs (9 atoms): 6 s (3×3×3 k-mesh) and 6 s (5×5×5 k-mesh) on 4 vCPUs (AMD EPYC).", "r²SCAN single point with band energies, 2 runs (9 atoms, 3×3×3 k-mesh): 4 s (bands at 2 k-points) and 7 s (bands at 20 k-points) on 4 vCPUs (AMD EPYC).", "r²SCAN+SOC single point with band energies (9 atoms, 3×3×3 k-mesh, with a search for the band edges over many further k-points): 8 s on 16 vCPUs (Intel Xeon).", "Together these used 44 vCPU-minutes."]}}